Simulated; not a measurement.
{"formula": "La2Pd4InSn", "space_group": "P-3m1", "property": "electric field gradients and quadrupole couplings", "method": {"name": "r²SCAN", "program": "our DFT code", "known_error": "In our tests on 74 crystals, 83 quadrupole couplings of various elements lay typically 10% from the measured ones, and within 25% four times in five, though small ones can be far off."}, "notes": ["The gradients are for atoms at rest. Vzz is the tensor's principal value of largest size. A coupling is the size of eQVzz/h, for the isotope's tabulated quadrupole moment Q (Stone, IAEA, INDC(NDS)-0833, 2021). A site's number counts its element's sites in the structure's order.", "Spin–orbit coupling is left out, which can move the gradients at and beside In and Sn. In our tests it moved some heavy elements' by next to nothing, and Bi's in Bi₂Se₃ by over half."], "caution": "Some of these results are doubtful; see the notes after them.", "values": {"sites": {"La": {"Vzz_1e21_V_per_m2": -6.36, "asymmetry": 0.0, "isotope": "139La", "quadrupole_coupling_size_MHz": 31.7, "highest_NQR_line_MHz": 6.78}, "Pd1": {"Vzz_1e21_V_per_m2": 5.94, "asymmetry": 0.0, "isotope": "105Pd", "quadrupole_coupling_size_MHz": 94.7, "highest_NQR_line_MHz": 28.4}, "Pd2": {"Vzz_1e21_V_per_m2": 5.5, "asymmetry": 0.0, "isotope": "105Pd", "quadrupole_coupling_size_MHz": 87.7, "highest_NQR_line_MHz": 26.3}, "In": {"Vzz_1e21_V_per_m2": 19.2, "asymmetry": 0.0, "Vzz_axis": "along c", "isotope": "115In", "quadrupole_coupling_size_MHz": 358, "highest_NQR_line_MHz": 59.7}, "Sn": {"Vzz_1e21_V_per_m2": 7.3, "asymmetry": 0.0}}}, "structure": {"cell": {"a": 4.664, "c": 9.384}, "sites": [["La", "2d", "1/3", "2/3", 0.251], ["Pd", "2d", "1/3", "2/3", 0.5775], ["Pd", "2d", "1/3", "2/3", 0.9257], ["In", "1a", 0, 0, 0], ["Sn", "1b", 0, 0, 0.5]], "relaxed_in": "r²SCAN", "starting_structure": "a calculated one from the Open Quantum Materials Database"}, "ground_state": {"method": "r²SCAN", "program": "our DFT code", "energy_above_hull_meV_per_atom": 16, "magnetic_order": "none"}, "notes_on_the_results": {"notes": ["By Löwdin's projections, In's p orbital along the axis of Vzz holds 0.60 electrons, and the two across it 0.80 each on average. These counts move charge from anions to cations, so they compare only between sites with like neighbours, and to about 0.03 electron. In our tests an imbalance of under 0.2 electron followed the gradient poorly.", "The gradient at Pd1 and Pd2 is what is left of large parts that cancel. In our repeats of gradients over 0.3 × 10²¹ V/m² that passed our other checks, our DFT code's and VASP's sizes differed by over a quarter at 3 of 36 sites of Pd and 12 of 55 of Pt.", "At La, Pd1, Pd2 and Sn, a coarser mesh of k-points may change the gradient by up to a quarter, or by 0.04 × 10²¹ V/m² where it is small."]}, "run_times": {"this_property": ["Our DFT code, r²SCAN single point with electric field gradients, 2 runs (8 atoms): 10 s (1,344 k-points) and 19 s (2,700 k-points) on 16 vCPUs (AMD EPYC).", "Our DFT code, r²SCAN single point (8 atoms, 576 k-points): 27 s on 4 vCPUs (AMD EPYC).", "Together these used 9.5 vCPU-minutes."]}}